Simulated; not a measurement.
{"formula": "AgCuCdSnSe4", "space_group": "I-4", "property": "Seebeck coefficient against doping and temperature", "of": {"carriers": "holes"}, "method": {"name": "Boltzmann equation at a constant relaxation time, on HSE06's bands with spin–orbit coupling", "program": "The DFT code and BoltzTraP2 26.3.1", "known_error": "In our tests on five undoped semimetals at 300 K, it had the wrong sign in two, and missed the measured coefficients by 8 to 79 μV/K, while it gave another, Fe₂VAl, a false gap of about 1 eV. In later tests with the DFT code on ScAs and WSi₂, whose bands overlap by over 1 eV, it had the right signs, and missed their small coefficients by up to 7 μV/K. In our tests on 16 doped crystals with gaps under 1 eV in r²SCAN, it missed 66 measured coefficients by 20 μV/K in the median, and nine in ten by under 70. Our tests had bands that were fitted to HSE06's levels at fewer k-points."}, "notes": ["Each mass is that of one parabolic band with as many holes and the same conductivity or Seebeck coefficient. Those are of the holes alone, and count the undoped crystal's own among them.", "The values without an axis are for grains of all orientations side by side.", "While one sign of carrier conducts, the coefficient depends on how the relaxation time changes with energy, and not on its length. The second set of values has scattering in proportion to the density of states, which in doped crystals missed measurements by more, nearly always falling short, and sometimes had the wrong sign.", "Doping only moves the Fermi level in the static crystal's bands, which is crude at 10²¹ per cm³. Phonon drag and polarons are left out, and whether the crystal can be so doped or so heated isn't calculated.", "The remaining notes are on the crystal's structure and ground state.", "r²SCAN+rVV10 puts Cu's and Ag's filled d levels too high, so such a compound's gap is typically 0.6 to 1.1 eV too narrow, and can close."], "caution": "Some of these results are doubtful; see the notes after them.", "structure": {"cell": {"a": 5.824, "c": 12.162}, "sites": [["Ag", "2a", 0, 0, 0], ["Cu", "2c", 0, 0.5, 0.25], ["Cd", "2b", 0, 0, 0.5], ["Sn", "2d", 0, 0.5, 0.75], ["Se", "8g", 0.2362, 0.2599, 0.1341]], "relaxed_in": "r²SCAN+rVV10", "starting_structure": "a calculated one from the Open Quantum Materials Database"}, "values": {"net_doping_per_cm3": [1e+18, 1e+19, 1e+20, 1e+21], "seebeck_coefficient_microvolt_per_K": {"300 K": [458, 278, 137, 54], "600 K": [585, 410, 230, 101], "900 K": [-15, 456, 295, 138]}, "seebeck_coefficient_with_scattering_by_density_of_states_microvolt_per_K": {"300 K": [312, 139, 66, 18], "600 K": [117, 274, 127, 40], "900 K": [-346, -94, 175, 62]}, "seebeck_coefficient_by_axis_microvolt_per_K": {"a": {"300 K": [448, 270, 136, 53], "600 K": [580, 406, 227, 100], "900 K": [-24, 451, 292, 135]}, "c": {"300 K": [485, 297, 140, 56], "600 K": [596, 420, 237, 105], "900 K": [8, 466, 303, 143]}}, "conductivity_over_relaxation_time_1e18_per_ohm_m_s": {"300 K": [0.045, 0.42, 3.8, 31], "600 K": [0.037, 0.37, 3.5, 30], "900 K": [0.11, 0.34, 3.2, 28]}, "conductivity_over_relaxation_time_by_axis_1e18_per_ohm_m_s": {"a": {"300 K": [0.05, 0.46, 4.0, 31], "600 K": [0.04, 0.39, 3.7, 30], "900 K": [0.12, 0.35, 3.3, 29]}, "c": {"300 K": [0.035, 0.34, 3.3, 30], "600 K": [0.033, 0.32, 3.2, 29], "900 K": [0.1, 0.31, 3.0, 28]}}, "undoped_seebeck_coefficient_microvolt_per_K": {"300 K": -719, "600 K": -360, "900 K": -232}, "undoped_seebeck_coefficient_with_scattering_by_density_of_states_microvolt_per_K": {"300 K": -943, "600 K": -465, "900 K": -300}, "undoped_seebeck_coefficient_by_axis_microvolt_per_K": {"a": {"300 K": -709, "600 K": -362, "900 K": -237}, "c": {"300 K": -744, "600 K": -355, "900 K": -222}}, "undoped_conductivity_over_relaxation_time_1e18_per_ohm_m_s": {"300 K": 1.8e-05, "600 K": 0.014, "900 K": 0.16}, "undoped_conductivity_over_relaxation_time_by_axis_1e18_per_ohm_m_s": {"a": {"300 K": 1.9e-05, "600 K": 0.014, "900 K": 0.17}, "c": {"300 K": 1.5e-05, "600 K": 0.012, "900 K": 0.14}}, "undoped_carriers_of_each_sign_per_cm3": {"300 K": 52000000000000.0, "600 K": 4.7e+16, "900 K": 6.5e+17}, "fermi_level_below_the_valence_band_top_eV": {"300 K": [-0.06, 0.01, 0.09, 0.28], "600 K": [-0.2, -0.08, 0.05, 0.27], "900 K": [-0.36, -0.2, -0.01, 0.24]}, "conductivity_mass_in_electron_masses": {"300 K": [0.63, 0.67, 0.75, 0.92], "600 K": [0.76, 0.77, 0.8, 0.94], "900 K": [0.85, 0.86, 0.87, 0.99]}, "seebeck_mass_in_electron_masses": {"300 K": [0.76, 0.85, 1.2, 1.8], "600 K": [1.2, 1.2, 1.3, 1.8], "900 K": [1.5, 1.5, 1.5, 1.8]}, "highest_power_factor_over_relaxation_time_1e10_W_per_m_K2_s": {"300 K": 8.9, "600 K": 31, "900 K": 54}, "doping_at_that_power_factor_per_cm3": {"300 K": 1e+21, "600 K": 1e+21, "900 K": 1e+21}, "seebeck_coefficient_at_that_power_factor_microvolt_per_K": {"300 K": 54, "600 K": 101, "900 K": 138}, "with_a_coefficient_of_at_least_100_microvolt_per_K": {"highest_power_factor_over_relaxation_time_1e10_W_per_m_K2_s": {"300 K": 7.5}, "doping_at_that_power_factor_per_cm3": {"300 K": 2e+20}, "seebeck_coefficient_at_that_power_factor_microvolt_per_K": {"300 K": 102}}, "gap_of_these_bands_eV": 0.56}, "ground_state": {"method": "r²SCAN+rVV10", "program": "dft", "energy_above_hull_meV_per_atom": 24, "magnetic_order": "none"}, "notes_on_the_results": {"notes": ["HSE06's levels were calculated at every k-point. A rough fit to them, from r²SCAN's bands, served only to choose the first of those k-points.", "The bands have a gap of 0.56 eV, against next to no gap or overlap in r²SCAN with spin–orbit coupling. HSE06 was made self-consistent on a thin k-mesh, which can widen a narrow gap by about 0.05 eV.", "Within 0.3 eV of their top, the valence bands have maxima at Γ (one valley) and at Γ (one valley, 0.07 eV lower).", "The sums count the calculated bands' states within 1.2 eV of the band edges, with BoltzTraP2's limit on the Fermi function's argument (fd._FD_XMAX) set to 60. For the second set, our script finds the mean squared velocity at each energy in bins of 0.005 meV, on up to eight randomly shifted k-meshes.", "BoltzTraP2 interpolated the bands from 141 k-points that symmetry leaves distinct, and misses further points near the edges by about 1 meV. As a check, the sums were repeated with those further points in the interpolation, with other random shifts. That changes the given tables of Seebeck coefficients and conductivities by 1% or less, with a coefficient's size taken as at least 86 μV/K and at most 500.", "If the real crystal has a gap, even HSE06 may leave it too narrow or closed, since the structure was relaxed without one, which can move the bonds that set it.", "The undoped crystal's own electrons and holes change the coefficient by 10 μV/K or more up to 10¹⁸ per cm³ at 600 K and up to 10¹⁹ at 900 K, and the second set's often at heavier doping and lower temperature too. Those values, of which some even have their sign reversed, hang on the gap, and on giving electrons and holes the same relaxation time.", "The undoped values hang on the gap, and the coefficient above all on the assumption that electrons and holes have the same relaxation time. At 300 and 600 K they hold only for a perfect crystal, since a real one's defects can outnumber so few carriers.", "The highest power factor is sought among the dopings of 10¹⁷ to 10²¹ per cm³ that give the coefficient the carriers' own sign, and leave the Fermi level within 0.5 eV of the gap. At 300, 600 and 900 K it is still rising at one of those limits. At 300 K its coefficient is under 100 μV/K in size, so the carriers' own conduction of heat would leave a poor thermoelectric."]}, "run_times": {"this_property": ["r²SCAN single point, 2 runs (8 atoms): 13 s (4×4×4 k-mesh) and 39 s (432 k-points) on 4 vCPUs (AMD EPYC).", "r²SCAN single point with band energies, 2 runs (8 atoms, 245 k-points): 19 s (bands at 150 k-points) and 34 s (bands at 542 k-points) on 16 vCPUs (AMD EPYC).", "r²SCAN single point with band energies (8 atoms, 245 k-points, bands at 3 k-points): 25 s on 4 vCPUs (AMD EPYC).", "r²SCAN+SOC single point with band energies, 6 runs (8 atoms, 245 k-points): from 13 s (bands at 5 k-points) to 45 s (bands at 94 k-points) on 16 vCPUs (AMD EPYC), summing to 3.0 min.", "Gaussian-process model of a hybrid's correction to the bands, 5 runs: 1 to 2 s each on 4 vCPUs (Intel Xeon), summing to 7 s.", "HSE06+SOC single point with band energies, 4 runs (8 atoms, 16 k-points, light settings): from 2.0 min (bands at 12 k-points) to 2.4 min (bands at 18 k-points) on 16 vCPUs (AMD EPYC), summing to 8.6 min.", "HSE06+SOC single point with band energies, 2 runs (8 atoms, 16 k-points, bands at 101 k-points, light settings): 19 to 21 min each on 16 vCPUs (Intel Xeon).", "BoltzTraP2, band interpolation and Boltzmann transport, 2 runs (8 atoms, 10 bands): 30 s (141 irreducible k-points) and 38 s (173 irreducible k-points) on 4 vCPUs (AMD EPYC).", "BoltzTraP2, band interpolation and search for valleys (8 atoms, 10 bands, 141 irreducible k-points): 14 s on 4 vCPUs (AMD EPYC).", "Together these used 14 vCPU-hours."]}}